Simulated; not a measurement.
{"series": "S in place of Al at the grain boundaries of CuAl2 (θ phase)", "what_changes": "the boundary", "about": "These values are gathered from the members' own records, and the series may have further members that aren't given here. A pair of members is compared in the methods that have both. The methods disagree on it if two put it in opposite orders, each by more than any stated margin, and it's otherwise too close to tell if one is within that margin. Signs are counted likewise. A percentage is null where the mean size is within the margin. Agreement between methods doesn't show that they're right.", "quantities": [{"quantity": "segregation energy, in eV: the guest's lowest form at the boundary less its lowest in the bulk, so negative where it's bound", "methods_and_checks": ["r²SCAN relaxations, from a learned potential's search, with the other methods as single points on those structures, scaled to their own lattices. They're at 0 K, with one guest in a small periodic cell. A guest is kept to its named sort of site, in the bulk too, though it may prefer another. In our tests on 6 cases in conducting compounds, twice the area moved the lowest segregation energy by 0.03 eV on average (3% of the mean size, and at most 0.05 eV), and the change in the work of separation by 0.02 eV on average (2% of the mean size, and at most 0.03 eV). Harder searches on other potentials found a form over 0.05 eV lower, in the bulk or at the boundary, in 1 of 20 random cases, and on the faces in 1 of 20. The wider cells were of NiAl, RuAl and TiN, the searches were in those, ZrN and TaN, and neither had a silicide or an antisite. Too few measurements could be compared to pass or fail our segregation energies in conducting compounds. Against the only one, a loosely measured free energy in NiAl, r²SCAN bound the guest too strongly, by 438% of the measured size."], "members": [{"member": "(101)[010] symmetric tilt boundary", "r²SCAN": -0.46, "PBEsol": -0.41, "RPBE": -0.5}, {"member": "(112)[1-10] symmetric tilt boundary", "r²SCAN": -0.43, "PBEsol": -0.42, "RPBE": -0.42}, {"member": "Σ5 (310)[001] symmetric tilt boundary", "r²SCAN": -1.02, "PBEsol": -1.05, "RPBE": -0.96}, {"member": "(211) twin boundary", "r²SCAN": -0.37, "PBEsol": -0.34, "RPBE": -0.31}, {"member": "metastable form of the Σ5 (310)[001] symmetric tilt boundary", "r²SCAN": -1.78, "PBEsol": -1.51, "RPBE": -1.45}], "agreement": {"margin": 0.05, "all methods": {"on_each_member's_sign": {"agree": 5, "disagree": 0}, "on_each_pair's_order": {"agree": 9, "disagree": 0, "too_close_to_tell": 1}}, "PBEsol against r²SCAN": {"on_each_member's_sign": {"agree": 5, "disagree": 0}, "on_each_pair's_order": {"agree": 9, "disagree": 0, "too_close_to_tell": 1}, "mean_difference": 0.066, "mean_absolute_difference_as_percent_of_the_mean_size": 9.6, "mean_absolute_difference_in_changes_between_members_as_percent_of_their_mean_size": 18.8}, "RPBE against r²SCAN": {"on_each_member's_sign": {"agree": 5, "disagree": 0}, "on_each_pair's_order": {"agree": 9, "disagree": 0, "too_close_to_tell": 1}, "mean_difference": 0.084, "mean_absolute_difference_as_percent_of_the_mean_size": 12.3, "mean_absolute_difference_in_changes_between_members_as_percent_of_their_mean_size": 23.2}}}, {"quantity": "change in the ideal work of separation, in eV for each guest, when the boundary is parted into two free faces, with the guest in its lowest form on or just under either face", "methods_and_checks": ["r²SCAN relaxations, from a learned potential's search, with the other methods as single points on those structures, scaled to their own lattices. They're at 0 K, with one guest in a small periodic cell. A guest is kept to its named sort of site, in the bulk too, though it may prefer another. In our tests on 6 cases in conducting compounds, twice the area moved the lowest segregation energy by 0.03 eV on average (3% of the mean size, and at most 0.05 eV), and the change in the work of separation by 0.02 eV on average (2% of the mean size, and at most 0.03 eV). Harder searches on other potentials found a form over 0.05 eV lower, in the bulk or at the boundary, in 1 of 20 random cases, and on the faces in 1 of 20. The wider cells were of NiAl, RuAl and TiN, the searches were in those, ZrN and TaN, and neither had a silicide or an antisite. Too few measurements could be compared to pass or fail our changes to cohesion in conducting compounds. r²SCAN had the right sign for 0 of 2 guests that mechanical tests find to strengthen NiAl's boundaries, or for 2 of 2 with the guest left where the cut finds it. No other compound was checked."], "members": [{"member": "(101)[010] symmetric tilt boundary", "r²SCAN": -0.9, "PBEsol": -0.9, "RPBE": -0.97}, {"member": "(112)[1-10] symmetric tilt boundary", "note": "Relaxed again without the guest, the host of the lowest form on the faces ends in another form, 0.67 eV below the clean parted cell in r²SCAN. The guest's energies there count from that host. If it takes that form only once the guest has gone, they're too high by as much. A form that counts on the faces moves three or more of the host's atoms by over 0.6 Å in this narrow cell, so its energy may depend on the coverage. Relaxed again without the guest, the host of the form that the cut leaves ends in another form, 0.23 eV below the clean parted cell in r²SCAN. The guest's energies there count from that host. If it takes that form only once the guest has gone, they're too high by as much. So its faces are metastable, and the value of a guest that disturbs them is unsure by up to about 0.7 eV.", "r²SCAN": -1.86, "PBEsol": -1.67, "RPBE": -1.76}, {"member": "Σ5 (310)[001] symmetric tilt boundary", "r²SCAN": -1.3, "PBEsol": -1.11, "RPBE": -1.29}, {"member": "(211) twin boundary", "r²SCAN": -1.91, "PBEsol": -1.74, "RPBE": -1.86}, {"member": "metastable form of the Σ5 (310)[001] symmetric tilt boundary", "r²SCAN": -0.54, "PBEsol": -0.63, "RPBE": -0.77}], "agreement": {"margin": 0.05, "all methods": {"on_each_member's_sign": {"agree": 5, "disagree": 0}, "on_each_pair's_order": {"agree": 9, "disagree": 0, "too_close_to_tell": 1}}, "PBEsol against r²SCAN": {"on_each_member's_sign": {"agree": 5, "disagree": 0}, "on_each_pair's_order": {"agree": 9, "disagree": 0, "too_close_to_tell": 1}, "mean_difference": 0.092, "mean_absolute_difference_as_percent_of_the_mean_size": 9.8, "mean_absolute_difference_in_changes_between_members_as_percent_of_their_mean_size": 20.3}, "RPBE against r²SCAN": {"on_each_member's_sign": {"agree": 5, "disagree": 0}, "on_each_pair's_order": {"agree": 9, "disagree": 0, "too_close_to_tell": 1}, "mean_difference": -0.028, "mean_absolute_difference_as_percent_of_the_mean_size": 7.1, "mean_absolute_difference_in_changes_between_members_as_percent_of_their_mean_size": 21.1}}}]}